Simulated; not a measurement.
{"formula": "Nd3MnBi5", "space_group": "P6_3/mcm", "property": "Bader charges", "method": {"name": "r²SCAN+rVV10, with Bader's analysis of the density", "program": "our DFT code", "known_error": "In our tests on ten compounds of lanthanides with 4f in the core, our DFT code's charge on the lanthanide was 0.03 to 0.08 e higher than VASP's, and no other element's differed by more."}, "notes": ["Sites are numbered by element in the order of the structure's list, and are given only where an element's atoms differ by 0.05 e or more.", "A Bader charge is not an oxidation state: in a salt it's usually smaller, and in an alloy it also counts how the atoms share the space.", "Our own script averages the atoms' charges, and gives any maximum of the density on a bond between two like atoms of a non-metal or metalloid to those atoms.", "Electrons between the atoms, as in an electride, count as an atom's unless the density has a maximum there.", "The values leave out spin–orbit coupling.", "The remaining notes are on the crystal's structure and ground state.", "Nd is calculated as trivalent, with its 4f electrons held in the core, so their moment and levels are left out. Its PAW file is pslibrary's, regenerated with an added f projector that was set by agreement with VASP.", "The ground state's values with spin–orbit coupling are our DFT code's without it, plus the changes that VASP finds in r²SCAN, since our DFT code can't add it with our PAW files that hold 4f electrons in the core.", "r²SCAN+rVV10 can give a metal moments that are too large, or that the real one lacks, and can choose the wrong order."], "values": {"mean_charges_e": {"Nd": 1.43, "Mn": 0.66, "Bi": -0.99}, "charges_of_unlike_sites_e": {"Bi1": -0.9, "Bi2": -1.05}, "mean_basin_volumes_Å3": {"Nd": 22.1, "Mn": 15.0, "Bi": 35.3}}, "structure": {"cell": {"a": 9.62, "c": 6.438}, "sites": [["Nd", "6g", 0.3787, 0, 0.25], ["Mn", "2b", 0, 0, 0], ["Bi", "4d", "1/3", "2/3", 0], ["Bi", "6g", 0.7431, 0, 0.25]], "relaxed_in": "r²SCAN+rVV10", "starting_structure": "a measured one from the Crystallography Open Database"}, "ground_state": {"method": "r²SCAN+rVV10", "program": "our DFT code", "energy_above_hull_meV_per_atom": 76, "magnetic_order_without_4f_moments": "ferromagnetic"}, "notes_on_the_results": {"notes": ["The remaining notes are on the crystal's structure and ground state.", "Spin–orbit coupling takes the ground state's density of states at the Fermi level from 0.37 to 0.45 per eV per atom."]}, "run_times": {"this_property": ["Our DFT code, r²SCAN+rVV10 single point with Bader charges (18 atoms, 384 k-points, spin-polarised): 78 s on 16 vCPUs (AMD EPYC)."]}}